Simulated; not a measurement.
{"formula": "Sc2TiP3", "space_group": "C2/m", "property": "Bader charges", "method": {"name": "r²SCAN, with Bader's analysis of the density", "program": "our DFT code", "known_error": "In our tests on over 100 crystals, our DFT code's and VASP's mean charges of an element differed by 0.01 e in the median, and by about 0.3 e at most, in perchlorates, where our DFT code's match a calculation with all the electrons."}, "notes": ["A Bader charge is not an oxidation state: in a salt it's usually smaller, and in an alloy it also counts how the atoms share the space.", "Our own script averages the atoms' charges, and gives any maximum of the density on a bond between two like atoms of a non-metal or metalloid to those atoms.", "Electrons between the atoms, as in an electride, count as an atom's unless the density has a maximum there."], "values": {"mean_charges_e": {"Sc": 1.67, "Ti": 1.61, "P": -1.65}, "mean_basin_volumes_Å3": {"Sc": 10.3, "Ti": 9.9, "P": 24.8}}, "structure": {"cell": {"a": 6.353, "b": 11.004, "c": 6.376, "beta": 109.41}, "sites": [["Sc", "2a", 0, 0, 0], ["Sc", "2d", 0, 0.5, 0.5], ["Sc", "4g", 0, 0.3361, 0], ["Ti", "4h", 0, 0.1669, 0.5], ["P", "4i", 0.238, 0, 0.7385], ["P", "8j", 0.249, 0.1707, 0.2594]], "relaxed_in": "r²SCAN", "starting_structure": "a calculated one from the Alexandria database"}, "ground_state": {"method": "r²SCAN", "program": "our DFT code", "energy_above_hull_meV_per_atom": 40, "magnetic_order": "none"}, "run_times": {"this_property": ["Our DFT code, r²SCAN single point with Bader charges (12 atoms, 8×8×8 k-mesh): 19 s on 16 vCPUs (AMD EPYC)."]}}